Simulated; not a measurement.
{"formula": "C18H11IN2O", "space_group": "P-1", "property": "effective masses", "method": {"name": "r²SCAN+rVV10 without spin–orbit coupling or phonons, as the bare bands' conductivity masses, averaged over each edge's carriers at 300 K", "program": "The DFT code and BoltzTraP2 26.3.1"}, "notes": ["A carrier's mass is the harmonic mean over directions.", "The distance to the next band is the least at one k-point, among the states within 0.1 eV of the edge.", "A density-of-states mass gives the effective density of states at 300 K, and can lie under the conductivity mass where a band isn't parabolic.", "Coordinates of k are in the reciprocal axes of the conventional cell.", "The remaining notes are on the crystal's structure and ground state.", "In a crystal of molecules, the gap in r²SCAN+rVV10 was typically 35 to 45% narrower than by G₀W₀ in our tests."], "structure": {"cell": {"a": 7.082, "b": 8.26, "c": 13, "alpha": 95.95, "beta": 100.73, "gamma": 111.23}, "sites": [["C", "2i", 0.1142, 0.3762, 0.2805], ["C", "2i", 0.1337, 0.3966, 0.1763], ["C", "2i", 0.1385, 0.5162, 0.355], ["C", "2i", 0.1779, 0.5598, 0.1485], ["C", "2i", 0.2059, 0.7025, 0.2255], ["C", "2i", 0.2242, 0.8456, 0.3855], ["C", "2i", 0.2325, 0.8734, 0.4986], ["C", "2i", 0.2585, 0.0523, 0.6652], ["C", "2i", 0.2511, 0.8826, 0.2272], ["C", "2i", 0.2679, 0.2082, 0.8394], ["C", "2i", 0.2674, 0.0495, 0.5597], ["C", "2i", 0.2811, 0.2064, 0.7321], ["C", "2i", 0.2909, 0.3607, 0.9028], ["C", "2i", 0.3073, 0.2087, 0.5191], ["C", "2i", 0.3187, 0.3655, 0.6905], ["C", "2i", 0.3271, 0.5177, 0.8615], ["C", "2i", 0.333, 0.3616, 0.5834], ["C", "2i", 0.3411, 0.5206, 0.7577], ["H", "2i", 0.0785, 0.2484, 0.3036], ["H", "2i", 0.1191, 0.5078, 0.4346], ["H", "2i", 0.1115, 0.2829, 0.1186], ["H", "2i", 0.192, 0.5822, 0.0691], ["H", "2i", 0.2343, 0.9317, 0.6966], ["H", "2i", 0.2365, 0.0856, 0.8695], ["H", "2i", 0.281, 0.3611, 0.985], ["H", "2i", 0.3203, 0.2085, 0.4376], ["H", "2i", 0.3439, 0.6371, 0.9125], ["H", "2i", 0.3654, 0.4838, 0.5529], ["H", "2i", 0.3686, 0.6409, 0.7253], ["O", "2i", 0.2095, 0.747, 0.5454], ["N", "2i", 0.188, 0.68, 0.3281], ["N", "2i", 0.2609, 0.9659, 0.3217], ["I", "2i", 0.3015, -0.0013, 0.0957]], "relaxed_in": "r²SCAN+rVV10", "starting_structure": "a measured one from the Crystallography Open Database"}, "values": {"electron_mass_mₑ": 11, "electron_masses_by_direction_mₑ": {"at 11° from a": 5.6, "at 15° from the normal to the ac plane": 14, "at 20° from c": 32}, "electron_density_of_states_mass_mₑ": 7.7, "effective_density_of_conduction_states_at_300_K_per_cm3": 5.4e+20, "conduction_bottom_at": "near k = (0, 0.33, −0.22)", "distance_to_the_next_conduction_band_eV": 0.11, "hole_mass_mₑ": 5.2, "hole_masses_by_direction_mₑ": {"at 6° from [01−1]": 2.5, "at 12° from a": 8.9, "at 29° from the normal to the ac plane": 14}, "hole_density_of_states_mass_mₑ": 5.5, "effective_density_of_valence_states_at_300_K_per_cm3": 3.2e+20, "valence_top_at": "Γ", "distance_to_the_next_valence_band_eV": 0.04}, "ground_state": {"method": "r²SCAN+rVV10", "program": "dft", "energy_above_hull_meV_per_atom": 262, "magnetic_order": "none"}, "notes_on_the_results": {"notes": ["The remaining notes are on the crystal's structure and ground state.", "Its volume ends 9% smaller than in the measured structure from which it began. The calculation leaves out thermal and zero-point expansion."], "on_the_method": {"known_error": "We have no test on crystals of molecules or on bands as narrow as its electrons' and holes', whose masses depend strongly on the functional, and whose real carriers often hop as small polarons."}}, "run_times": {"this_property": ["r²SCAN+rVV10 single point with band energies, 6 runs (66 atoms, 18 k-points): from 10 s (bands at 2 k-points) to 2.5 min (bands at 320 k-points) on 16 vCPUs, summing to 4.8 min.", "BoltzTraP2, band interpolation and Boltzmann transport (66 atoms, 6 bands, 509 irreducible k-points): 4 s on 4 vCPUs (Intel Xeon).", "Together these used 77 vCPU-minutes."]}}